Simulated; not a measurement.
{"formula": "NaLi4Ag3F12", "space_group": "Im-3", "property": "relaxed structure and formation energy", "method": {"name": "r²SCAN", "program": "dft", "known_error": "On oxides and halides in our tests, it missed measured formation enthalpies by 0.07 eV per atom and volumes by 1% on average. Its competing phases and elements may have used any of our builds. Put on one zero, their energies agreed within 0.13 meV per atom in nine of ten, but about one magnetic run in fifty ended in another state."}, "notes": ["A learned potential took the relaxation's first steps, and DFT finished it. No distortion of lower symmetry was looked for, except any that an order of spins or orbitals brings, so the crystal may be unstable against one.", "The hull is built from a list of measured and predicted phases of these elements, in the same method. Most of those were relaxed by a learned potential and then loosely by DFT, which in a few left the potential's cell as it was.", "In our tests the cohesive energies of 22 transition metals missed by 0.4 eV per atom on average, and a compound carries its elements' errors in proportion.", "The states at the Fermi level are averaged over about 0.1 eV.", "The formation energy is relative to bcc Na, bcc Li, fcc Ag and F₂ molecules.", "Our list of phases has no other structure of this formula, so none was compared.", "Without a U, r²SCAN can turn an insulating oxide or halide with moments into a metal.", "r²SCAN can give a metal moments that are too large, or that the real one lacks, and can choose the wrong order."], "caution": "Some of these results are doubtful; see the notes after them.", "structure": {"cell": {"a": 7.561}, "sites": [["Na", "2a", 0, 0, 0], ["Li", "8c", 0.25, 0.25, 0.25], ["Ag", "6b", 0, 0.5, 0.5], ["F", "24g", 0, 0.1841, 0.3026]], "relaxed_in": "r²SCAN", "before_relaxation": {"source": "a calculated one from the Alexandria database", "space_group": "Im-3", "cell": {"a": 7.753}, "sites": [["Na", "2a", 0, 0, 0], ["Li", "8c", 0.25, 0.25, 0.25], ["Ag", "6b", 0, 0.5, 0.5], ["F", "24g", 0, 0.1819, 0.3033]]}}, "values": {"formation_energy_eV_per_atom": -2.223, "energy_above_hull_meV_per_atom": 11, "cohesive_energy_eV_per_atom": 3.55, "band_gap_eV": 0.0, "states_at_fermi_level_per_eV_per_atom": 0.76, "unenhanced_sommerfeld_coefficient_mJ_per_K2_per_mol_of_atoms": 1.8, "density_g_per_cm3": 4.63, "volume_Å3_per_atom": 10.8, "magnetic_order": "ferromagnetic", "kind_of_order_is_decided_in_this_method": false, "net_moment_μB_per_formula_unit": 2.0, "dimensions_of_bonding": 3, "is_polar": false, "nearest_neighbours_Å": {"Li–F": 1.99, "Ag–F": 2.04, "Na–F": 2.68}, "neighbours": {"Na": "12 F at 2.68 Å [NaF₁₂ icosahedron]", "Li": "6 F at 1.99 Å [LiF₆ octahedron]", "Ag": "8 F (4 at 2.04 and 4 at 2.82 Å) [AgF₄ square, angles 86 to 94°; 4 more F at 3.31 Å]", "F": "2 Li at 1.99 Å, 2 Ag at 2.04 and 2.82 Å and 1 Na at 2.68 Å"}, "shortest_distances_of_other_pairs_Å": {"Na–Li": 3.27, "Li–Ag": 3.27, "Na–Ag": 3.78, "Li–Li": 3.78, "Ag–Ag": 3.78}, "lowest_mixture_of_other_formulas": [{"formula": "LiF", "space_group": "Fm-3m", "share_of_atoms": 0.4, "formation_energy_eV_per_atom": -3.171, "structure_is_from": "the Materials Project"}, {"formula": "AgF2", "space_group": "Pbca", "share_of_atoms": 0.3, "formation_energy_eV_per_atom": -1.328, "structure_is_from": "the Materials Project"}, {"formula": "NaAgF4", "space_group": "I4/mcm", "share_of_atoms": 0.3, "formation_energy_eV_per_atom": -1.89, "structure_is_from": "the Materials Project"}], "energy_above_that_mixture_meV_per_atom": 11}, "notes_on_the_results": {"notes": ["Through its 12 F, Na shares faces with 8 Li, edges with 6 Ag, and corners with 12 Ag. Through its 6 F, Li shares faces with 2 Na, edges with 6 Ag, and corners with 6 Li (Li–F–Li 143°). Through its 8 F, Ag shares edges with 2 Na, 8 Li and 4 Ag, and corners with 4 Na.", "The magnetic order is undecided, since the lowest states are too close to rank with confidence.", "Its Fermi level lies less than 0.1 eV above a gap of about 1.0 eV, with 2 electrons between them for every 20 atoms, and less than 0.1 eV below a gap of about 0.9 eV, with 1 hole between them for every 20 atoms."]}, "run_times": {"relaxation_and_ground_state": ["The learned potential PET-MAD, first guess at the structure, which DFT may not use (20 atoms): 19 s on 4 vCPUs (AMD EPYC).", "r²SCAN single point, 4 runs (20 atoms): from 6 s (5×5×5 k-mesh, spin-polarised, light settings) to 10 s (4×4×4 k-mesh, spin-polarised) on 4 vCPUs (AMD EPYC), summing to 30 s.", "r²SCAN single point, 6 runs (spin-polarised): from 9 s (40 atoms, 54 k-points, light settings) to 35 s (20 atoms, 8×8×8 k-mesh) on 16 vCPUs (Intel Xeon), summing to 1.9 min.", "r²SCAN relaxation (20 atoms, 6×6×6 k-mesh, spin-polarised, 6 steps): 12 s on 16 vCPUs (Intel Xeon).", "r²SCAN single point with band energies, 2 runs (20 atoms, 8×8×8 k-mesh, spin-polarised): 14 s (bands at 5 k-points) and 19 s (bands at 57 k-points) on 16 vCPUs (Intel Xeon).", "Together these used 45 vCPU-minutes."]}}